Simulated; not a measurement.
{"formula": "NiCr2O4", "space_group": "Ima2", "property": "relaxed structure and ground state", "method": {"name": "PBE+U (U = 6.2 eV on Ni and 2.8 eV on Cr)", "program": "dft", "in_general": "The crystal is relaxed with density functional theory in a plane-wave PAW code, using PBE+U, with spin. That is PBE, a GGA functional, with Dudarev's U of 2.4 eV on V, 2.8 eV on Cr, 3.9 eV on Mn, 3.5 eV on Fe, 3.32 eV on Co, 6.2 eV on Ni, 4.38 eV on Mo and 6.2 eV on W. DFT starts from a learned potential's guess (PET-MAD or PET-OMat) where that lies near the starting structure, and from the starting structure too where the guess goes far. A few collinear magnetic orders are tried wherever a moment survives, and the relaxation keeps the starting symmetry unless such an order, or an order of the orbitals, lowers it. All this is at 0 K, for perfectly ordered crystals, without zero-point energy, spin–orbit coupling or long-range dispersion forces. Each U acts on the metal's d orbitals, made orthogonal to its neighbours' orbitals. The values are those that Wang et al. use (2021, Sci. Rep. 11, 15496), but we refitted V's, Cr's and Fe's to measured enthalpies, since theirs act on other orbitals and are too strong on these. With a U the d electrons can settle in several states. So where a magnetic ion's electrons have a choice of orbitals, or a magnet has little or no gap, the DFT code searches for the lowest state within the cell. Where its orbitals have less symmetry than the crystal, the atoms are free to follow.", "caveats": ["The reference energies of O₂, F₂, Cl₂ and each metal with a U, and most values of U, were fitted to measured formation enthalpies, which may have included this crystal's."]}, "caution": "Some of these results are doubtful; see the notes after them.", "values": {"volume_Å3_per_atom": 10.73, "density_g_per_cm3": 5.01, "formation_energy_eV_per_atom": -2.017, "band_gap_eV": 2.49, "least_direct_gap_eV": 2.53, "magnetic_order": "antiferromagnetic", "net_spin_moment_μB_per_formula_unit": 0.0, "largest_atomic_spin_moment_μB": 2.48}, "structure": {"cell": {"a": 6.119, "b": 8.305, "c": 5.91}, "sites": [["Ni", "4b", 0.25, 0.1313, 0], ["Cr", "4a", 0, 0, 0.4996], ["Cr", "4b", 0.25, 0.7486, 0.2454], ["O", "4b", 0.25, 0.5061, 0.2236], ["O", "4b", 0.25, 0.5096, 0.7745], ["O", "8c", 0.0294, 0.7415, 0.9963]], "relaxed_in": "PBE+U (U = 6.2 eV on Ni and 2.8 eV on Cr)", "starting_structure": "a measured one from the Crystallography Open Database", "before_relaxation": {"space_group": "Fd-3m", "origin_choice": 2, "cell": {"a": 8.309}, "sites": [["Ni", "8a", 0.125, 0.125, 0.125], ["Cr", "16d", 0.5, 0.5, 0.5], ["O", "32e", 0.2615, 0.2615, 0.2615]]}}, "measured": ["Measured at 302 K, in space group Fd-3m: a = 8.309 Å (Ueno et al., Acta Crystallographica C, 1999; COD 2009226). The relaxed volume is 4.7% larger. The relaxed crystal is less symmetric than the measured one: its cell's shape differs by strains of up to 2.5%, and its atoms are displaced by up to 0.05 Å."], "notes_on_the_results": {"notes": ["Relaxed NiCr₂O₄: space group Ima2, which is within 0.1 Å of space group Imma, 14 atoms in the primitive cell, 10.73 Å³ per atom, 5.01 g/cm³", "The crystal began in space group Fd-3m with 14 atoms in the primitive cell, and lost some of that symmetry.", "Neighbours: Ni has 4 O (1 at 1.99, 1 at 2.00 and 2 at 2.01 Å) [NiO₄ tetrahedron, angles 107 to 117°]. Cr1 has 6 O (2 at 2.01, 2 at 2.02 and 2 at 2.03 Å) [CrO₆ octahedron, angles 82 to 98°]. Cr2 has 6 O (2 at 2.00, 2 at 2.01 and 2 at 2.02 Å) [CrO₆ octahedron, angles 84 to 95°]. O1 has 1 Ni at 1.99 Å and 3 Cr at 2.02 Å. O2 has 1 Ni at 2.00 Å and 3 Cr (1 at 2.02 and 2 at 2.03 Å). O3 has 3 Cr (1 at 2.00 and 2 at 2.01 Å) and 1 Ni at 2.01 Å. The shortest Cr–Cr distance is 2.95 Å, Ni–Cr 3.42 Å and Ni–Ni 3.55 Å.", "Formation energy: −2.017 eV per atom, from Ni's fitted energy, Cr's fitted energy and O₂'s fitted energy.", "Magnetism: undecided, since the lowest states are too close to rank with confidence. One has a net moment of 4.0 μB per formula unit, and the results here are for another, which is antiferromagnetic, with no net moment. Spins are opposed in all of the Cr1–Cr2 pairs at 2.95 Å and in all of the Cr2–Cr2 pairs at 2.96 Å. The spins form (001) layers 1.5 Å apart, two up and two down. In the usual cubic axes of the undistorted crystal, they are (110) layers. The moments within atomic spheres, whose radii are about 0.4 of each atom's shortest bond and so grow with it, are Ni ±1.69, Cr2 ±2.44, Cr1 ±2.48, O2 ±0.06, O1 ±0.05 μB.", "This is the lowest state found from 23 collinear starts. On the structure relaxed from parallel spins, rougher runs with fewer k-points give the states these energies in meV per Ni or Cr atom, by the share of pairs that are opposed: Cr opposed to Ni (none of Cr–Cr at 2.99 Å, none at 3.02 Å and all of Cr–Ni at 3.51 Å), −29; this order (3/5 of Cr–Cr at 2.99 Å, none at 3.02 Å and 7/12 of Cr–Ni at 3.51 Å), −28; 3/5 of Cr–Cr at 2.99 Å, none at 3.02 Å and 3/4 of Cr–Ni at 3.51 Å, −28; parallel, 0. With each relaxed and with the full k-points, this state lies 34 meV per Ni or Cr atom below parallel spins. The order that is lowest in the list has no final run to set against this one, so the pattern of the opposed spins is in doubt. In the rougher runs, another order has nearly this one's energy, and a gap in PBE+U that is about 0.5 eV narrower. The list leaves out further states, from −27 up.", "Occupations of the d shells' natural orbitals, out of 1 for each spin, with U = 2.8 eV on Cr and 6.2 eV on Ni: Ni, majority 1.00 × 5 and minority 1.00 × 2, 0.99, 0.11, 0.10; Cr2, majority 0.98 × 3, 0.33, 0.32 and minority 0.24 × 2, 0.08 × 3; Cr1, majority 0.99 × 2, 0.98, 0.34, 0.33 and minority 0.24, 0.23, 0.08 × 3.", "These electrons may settle in several states, and this is the lowest that a search found in this cell. Their orbitals have less symmetry than the starting structure, and the atoms were free to follow. A run that starts from free atoms' orbitals, with high parallel spins, ends instead in a metal. That lies 230 meV per atom above the lowest state that a search of the orbitals finds, with both on a starting guess that a learned potential had relaxed and DFT hadn't.", "Band gap (PBE+U): 2.49 eV, indirect. The least direct gap is 2.53 eV. That is in the zone of the magnetic cell, which is twice as large as the crystal's primitive cell and folds its bands."], "on_the_method": {"caveats": ["The order that is lowest in the list has no final run to set against this one, so the pattern of the opposed spins is in doubt."]}}, "run_times": {"this_calculation": ["PBE+U single point, 6 runs (14 atoms): from 6 s (4×4×4 k-mesh, spin-polarised) to 40 s (48 k-points, light settings) on 4 vCPUs (Intel Xeon), summing to 2.5 min.", "PBE+U search for the lowest filling of the orbitals, 3 runs (spin-polarised, light settings): from 45 s (28 atoms, 8 k-points) to 3.6 min (14 atoms, 16 k-points) on 4 vCPUs, summing to 5.2 min.", "PBE+U single point, 32 runs (spin-polarised): from 12 s (14 atoms, 4×4×4 k-mesh) to 42 s (28 atoms, 24 k-points, light settings) on 4 vCPUs, summing to 12 min.", "PBE+U single point (28 atoms, 144 k-points, spin-polarised): 63 s on 16 vCPUs (Intel Xeon).", "PBE+U relaxation, 3 runs (14 atoms, 4×4×4 k-mesh, spin-polarised): from 39 s (8 steps) to 58 s (13 steps) on 4 vCPUs, summing to 2.5 min.", "PBE+U relaxation, 5 runs (spin-polarised): from 22 s (14 atoms, 288 k-points, 2 steps) to 80 s (14 atoms, 4×4×4 k-mesh, 14 steps) on 16 vCPUs, summing to 3.4 min.", "PBE+U single point with band energies, 2 runs (28 atoms, 144 k-points, spin-polarised): 31 s (bands at 28 k-points) and 40 s (bands at 73 k-points) on 16 vCPUs (AMD EPYC).", "Together these used 3.0 vCPU-hours."]}}